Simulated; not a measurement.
{"formula": "CaSn3O(PO4)3", "space_group": "P2_1/m", "property": "electric field gradients and quadrupole couplings", "method": {"name": "r²SCAN", "program": "dft", "known_error": "In our tests on 74 crystals, 83 quadrupole couplings of various elements lay typically 10% from the measured ones, and within 25% four times in five, though small ones can be far off."}, "notes": ["The gradients are for atoms at rest. Vzz is the tensor's principal value of largest size. A coupling is the size of eQVzz/h, for the isotope's tabulated quadrupole moment Q (Stone, IAEA, INDC(NDS)-0833, 2021). A site's number counts its element's sites in the structure's order.", "Spin–orbit coupling is left out, which can move the gradients at and beside Sn. In our tests it moved some heavy elements' by next to nothing, and Bi's in Bi₂Se₃ by over half."], "caution": "Some of these results are doubtful; see the notes after them.", "values": {"sites": {"Ca": {"Vzz_1e21_V_per_m2": -5.44, "asymmetry": 0.51, "isotope": "43Ca", "quadrupole_coupling_size_MHz": 5.37, "highest_NQR_line_MHz": 1.12}, "Sn1": {"Vzz_1e21_V_per_m2": 7.9, "asymmetry": 0.76}, "Sn2": {"Vzz_1e21_V_per_m2": 9.26, "asymmetry": 0.85}, "Sn3": {"Vzz_1e21_V_per_m2": -21.2, "asymmetry": 0.51}, "P1": {"Vzz_1e21_V_per_m2": 3.44, "asymmetry": 0.49}, "P2": {"Vzz_1e21_V_per_m2": -3.69, "asymmetry": 0.57}, "P3": {"Vzz_1e21_V_per_m2": -3.61, "asymmetry": 0.94}, "O1": {"Vzz_1e21_V_per_m2": 10.3, "asymmetry": 0.23, "Vzz_axis": "towards a neighbouring P", "isotope": "17O", "quadrupole_coupling_size_MHz": 6.37, "highest_NQR_line_MHz": 1.89}, "O2": {"Vzz_1e21_V_per_m2": -12.2, "asymmetry": 0.49, "Vzz_axis": "at 87° to its shortest bond (to Sn)", "isotope": "17O", "quadrupole_coupling_size_MHz": 7.56, "highest_NQR_line_MHz": 2.17}, "O3": {"Vzz_1e21_V_per_m2": 13.1, "asymmetry": 0.28, "Vzz_axis": "at 23° to its shortest bond (to P)", "isotope": "17O", "quadrupole_coupling_size_MHz": 8.1, "highest_NQR_line_MHz": 2.39}, "O4": {"Vzz_1e21_V_per_m2": 8.58, "asymmetry": 0.18, "Vzz_axis": "towards a neighbouring P", "isotope": "17O", "quadrupole_coupling_size_MHz": 5.31, "highest_NQR_line_MHz": 1.58}, "O5": {"Vzz_1e21_V_per_m2": 11.4, "asymmetry": 0.48, "Vzz_axis": "at 21° to its shortest bond (to P)", "isotope": "17O", "quadrupole_coupling_size_MHz": 7.08, "highest_NQR_line_MHz": 2.04}, "O6": {"Vzz_1e21_V_per_m2": 7.63, "asymmetry": 0.26, "Vzz_axis": "towards a neighbouring P", "isotope": "17O", "quadrupole_coupling_size_MHz": 4.73, "highest_NQR_line_MHz": 1.4}, "O7": {"Vzz_1e21_V_per_m2": -9.99, "asymmetry": 0.58, "Vzz_axis": "at 90° to its shortest bond (to P)", "isotope": "17O", "quadrupole_coupling_size_MHz": 6.19, "highest_NQR_line_MHz": 1.76}, "O8": {"Vzz_1e21_V_per_m2": 9.82, "asymmetry": 0.77, "Vzz_axis": "towards a neighbouring P", "isotope": "17O", "quadrupole_coupling_size_MHz": 6.08, "highest_NQR_line_MHz": 1.67}, "O9": {"Vzz_1e21_V_per_m2": 8.24, "asymmetry": 0.47, "Vzz_axis": "towards a neighbouring P", "isotope": "17O", "quadrupole_coupling_size_MHz": 5.1, "highest_NQR_line_MHz": 1.47}, "O10": {"Vzz_1e21_V_per_m2": 10.1, "asymmetry": 0.57, "Vzz_axis": "at 15° to its shortest bond (to P)", "isotope": "17O", "quadrupole_coupling_size_MHz": 6.26, "highest_NQR_line_MHz": 1.78}}}, "structure": {"cell": {"a": 7.671, "b": 6.722, "c": 11.029, "beta": 99.31}, "sites": [["Ca", "2e", 0.3449, 0.25, 0.7932], ["Sn", "2a", 0, 0, 0], ["Sn", "2e", 0.328, 0.25, 0.2441], ["Sn", "2e", 0.7415, 0.25, 0.4586], ["P", "2e", 0.1885, 0.25, 0.5169], ["P", "2e", 0.6629, 0.25, 0.0908], ["P", "2e", 0.7629, 0.25, 0.7558], ["O", "2e", 0.0086, 0.25, 0.4357], ["O", "2e", 0.1354, 0.25, 0.0967], ["O", "2e", 0.3242, 0.25, 0.423], ["O", "2e", 0.5244, 0.25, 0.9787], ["O", "2e", 0.5771, 0.25, 0.2114], ["O", "2e", 0.8726, 0.25, 0.655], ["O", "2e", 0.8997, 0.25, 0.8805], ["O", "4f", 0.2194, 0.5587, 0.8969], ["O", "4f", 0.2292, 0.0723, 0.604], ["O", "4f", 0.3592, 0.5673, 0.2431]], "relaxed_in": "r²SCAN", "starting_structure": "a calculated one from the Materials Project"}, "ground_state": {"method": "r²SCAN", "program": "dft", "energy_above_hull_meV_per_atom": 132, "magnetic_order": "none"}, "notes_on_the_results": {"notes": ["By Löwdin's projections, O2's p orbital along the axis of Vzz holds 1.87 electrons, and the two across it 1.56 each on average; O3's p orbital along the axis of Vzz holds 1.48 electrons, and the two across it 1.81 each on average; O5's p orbital along the axis of Vzz holds 1.50 electrons, and the two across it 1.79 each on average. These counts move charge from anions to cations, so they compare only between sites with like neighbours, and to about 0.03 electron. In our tests such counts followed large changes of a gradient, but not always those of about 10%.", "At Ca, Sn1, Sn2, Sn3, P1, P2 and P3, a coarser mesh of k-points may change the gradient by up to a quarter, or by 0.04 × 10²¹ V/m² where it is small.", "Where the asymmetry is near 1, Vzz's sign and axis say little.", "The remaining notes are on the crystal's structure and ground state.", "The ground state's Fermi level lies about 2.2 eV above a gap of about 0.5 eV, with 6 electrons between them for every 40 atoms, and about 0.5 eV below a gap of about 0.4 eV, with 2 holes between them for every 40 atoms."]}, "run_times": {"this_property": ["r²SCAN single point with electric field gradients, 2 runs (40 atoms): 20 s (96 k-points) and 88 s (200 k-points) on 16 vCPUs.", "r²SCAN single point (40 atoms, 168 k-points): 60 s on 16 vCPUs (Intel Xeon).", "Together these used 45 vCPU-minutes."]}}